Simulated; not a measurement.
{"material": "amorphous SiO₂/largely crystalline HfO₂ with an oxide layer of Dy, at 10.9×10¹⁴ cations/cm²", "family": "thinner and thicker dipole layers between amorphous silica and largely crystalline hafnia", "design": {"dopant": "Dy", "codopant": null, "share": 50, "cations": 12}, "added_cations_1e14_per_cm2": {"Dy": 10.88}, "method": "Learned potentials made this structure. NEP89 quenched the two films, and PET-MAD relaxed them, and then, with every mass set to 25 u, melted the middle of the stack at 5000 K, held it at 3200 K for 4.5 ps, cooled it to 1400 K in 9 ps and then to 100 K, and relaxed it. r²SCAN in our DFT code at 500 eV (PAW, Γ point, dipole correction) then relaxed it for up to 12 steps, towards 0.12 eV/Å. Atoms tagged 0 stayed where the potentials put them, and those tagged 2 moved as one body. The undoped stacks' and crystalline oxides' values were calculated beforehand in our DFT code, with the same PAW files. A threshold shift is the vacuum step of a blank, which is the same stack with a layer of HfO₂, less this stack's. The learned potential is poor for open 4f shells, so it melted Y in place of Dy, and only the DFT relaxation tells the two apart. There Dy is trivalent, with its 4f electrons held in the core, so their levels are left out of the gap. The blank's layer has as many cations as this one. What HSE06 adds to the blank is taken from a blank with eight. No cell was tested for whether bonds still join the silica to the hafnia.", "check_against_measurements": "At this dose the method failed its check. With La, Al and Y, mean shifts from the blank were 0.37 V off, where predicting no shift gives 0.29, though the three came out in the measured order. From the stack with no layer, which wasn't the check's zero, they were 0.20 V off. The measured values were interpolated or scaled from other doses, and the other elements and quantities are unchecked at this one. Measured with Dy alone, in other stacks: about −0.25 V from a 1 nm cap, of which an unknown share reached the interface (Van Elshocht et al., Journal of Vacuum Science and Technology B 27, 209, 2009).", "limits": "There is no silicon channel, gate metal or fixed charge, and the layer was put at the interface by hand. The potentials have no explicit long-range electrostatics. PET-MAD's energies favour large dipoles more than r²SCAN's do, so it probably exaggerates differences between layers. The slab's free faces can set its gap. The melt's height is fixed by an assumed volume for each oxide, which the added thickness mostly repeats.", "note": "This is one small glass. Its step scatters from glass to glass by 0.6 to 1.2 V, depending on the layer, so only the mean of many is a prediction. A state's shares are as our DFT code divides it among the atoms, and another division would give other shares.", "caution": "Some of these results are doubtful; see the notes after them.", "zero_of_the_shifts": "The blank only adds HfO₂ to HfO₂, which should shift nothing, yet its vacuum step lies 0.41 ± 0.05 V from that of the stack with no layer, for an unknown cause. So the zero of these shifts is unsure by about that much, and those from the blank were mostly more negative than the measured ones.", "threshold_shift_of_all_cells_V": {"mean": -0.648, "standard_error": 0.07, "cells": 127, "mean_from_the_stack_with_no_layer": -0.243}, "r2SCAN": {"vacuum_step_hafnia_less_silica_eV": -1.37, "slab_gap_eV": 4.176, "highest_filled_state_shares": {"Si": 0.0, "O": 0.95, "Hf": 0.01, "Dy": 0.03}, "lowest_empty_state_shares": {"Si": 0.0, "O": 0.4, "Hf": 0.6, "Dy": 0.0}, "threshold_shift_V": -0.214, "largest_force_left_eV_per_angstrom": 0.064, "dopants": {"Dy": {"effective_coordination_number": 5.08, "oxygen_bond_angstrom": 2.251, "share_of_its_oxygens_on_Si": 0.38, "share_of_its_oxygens_on_Hf": 0.65}}, "Si_O_Si_bridges": 41, "oxygens_on_one_Si": 14, "O_O_bonds": 0}, "structure_from_the_learned_potentials": {"cell_angstrom": [10.5, 10.5, 30.0], "elements": "Si Si O O O O O Si O O Si O O O Si O O O Si O O Si Si O O O O Si O O O O Si O Si O Si O Si O O O O O Si O Si Si Si O O Si Si O O O O O O Si O O O O O Si O Si Si O Si O O O O Hf O Hf Hf Hf O O O O O O Hf Hf Hf O O O Hf Hf Hf O O O O O Hf O O O O Hf Hf O O Hf O Hf O O O Hf Hf O O O Hf Hf O O Hf O Hf Hf O Hf O Hf O O O O O O O O O O O O O O O Dy O O Dy O Dy O O O Dy Dy Dy O O Dy Dy O Dy O O Dy Dy Dy O O O O", "tags": "000111010100000011001001000110110001111011011111100000000101101100010110222122122112112112122112112122221111222212121212121111222122111111112222111111111111111111111111111111", "positions_angstrom": [[7.484, 8.54, 5.982], [7.099, 0.85, 5.971], [1.597, 6.34, 5.64], [5.869, 1.061, 11.813], [7.956, 4.262, 12.192], [8.415, 0.086, 11.263], [4.735, 9.194, 8.649], [1.36, 7.962, 10.814], [6.748, 2.186, 5.104], [10.458, 8.756, 10.934], [2.865, 2.581, 6.107], [6.34, 3.605, 7.215], [8.898, 7.745, 6.029], [1.711, 3.65, 5.67], [1.023, 4.974, 6.281], [5.766, 0.5, 6.87], [8.951, 7.035, 16.027], [7.903, 7.388, 13.23], [5.43, 6.338, 5.746], [4.28, 2.982, 5.467], [7.452, 2.465, 10.366], [6.027, 9.98, 8.121], [9.657, 0.68, 7.801], [9.471, 4.962, 14.466], [5.428, 6.012, 7.361], [2.886, 7.628, 7.597], [1.308, 4.886, 7.883], [3.037, 3.35, 13.699], [1.27, 6.469, 10.148], [9.919, 5.189, 6.09], [6.63, 0.221, 9.397], [10.146, 2.5, 11.339], [6.574, 5.019, 7.998], [10.076, 2.051, 8.595], [5.82, 3.424, 5.674], [3.728, 4.559, 9.512], [7.128, 0.93, 10.74], [5.457, 3.689, 11.625], [6.994, 3.923, 10.947], [6.456, 7.503, 5.316], [1.65, 2.989, 9.865], [10.023, 4.553, 9.625], [7.07, 8.876, 7.53], [3.517, 5.734, 17.35], [6.911, 7.708, 11.946], [6.686, 4.816, 9.608], [10.079, 5.921, 15.64], [4.718, 2.213, 11.6], [9.018, 9.329, 10.374], [3.097, 2.569, 7.706], [2.08, 8.963, 5.51], [1.762, 10.338, 6.341], [2.645, 7.499, 5.992], [8.332, 1.097, 6.99], [2.472, 10.2, 7.785], [7.482, 9.965, 5.17], [10.321, 6.966, 8.04], [6.038, 5.57, 15.936], [4.007, 6.961, 5.303], [0.449, 5.723, 8.967], [2.506, 8.745, 9.979], [2.395, 1.121, 5.586], [9.368, 9.963, 8.897], [4.0, 2.024, 10.176], [0.201, 0.15, 6.67], [9.241, 6.435, 6.919], [7.943, 5.784, 7.61], [0.042, 2.973, 9.872], [3.154, 8.936, 8.518], [7.912, 8.137, 10.644], [3.122, 3.101, 9.243], [5.884, 4.93, 5.018], [5.593, 4.226, 22.966], [5.595, 7.727, 22.959], [8.12, 0.733, 23.16], [0.472, 7.695, 20.684], [8.118, 7.731, 23.157], [4.336, 0.726, 24.543], [2.003, 8.029, 14.166], [9.586, 4.229, 24.555], [2.866, 7.723, 23.15], [3.086, 2.757, 17.412], [7.425, 0.165, 14.215], [0.346, 0.739, 22.962], [3.851, 3.807, 15.023], [1.534, 2.537, 21.311], [4.338, 4.224, 24.548], [7.924, 1.453, 15.698], [4.755, 7.057, 16.243], [5.626, 2.478, 24.923], [8.696, 1.83, 17.632], [0.342, 4.227, 22.972], [9.586, 7.73, 24.544], [6.083, 7.692, 20.663], [5.853, 4.334, 20.718], [3.187, 2.472, 24.978], [6.828, 9.497, 21.381], [6.589, 2.39, 21.249], [0.378, 9.481, 24.906], [1.609, 10.014, 17.197], [1.755, 9.477, 23.439], [0.344, 7.725, 22.961], [2.87, 0.73, 23.152], [3.188, 9.474, 24.964], [3.678, 7.081, 14.67], [0.148, 0.951, 20.929], [2.634, 2.45, 19.32], [3.002, 9.814, 14.337], [8.437, 5.985, 24.976], [9.59, 0.73, 24.546], [5.597, 0.737, 22.964], [1.75, 2.477, 23.452], [9.894, 8.271, 19.059], [5.626, 9.478, 24.91], [4.046, 3.681, 20.082], [7.002, 5.979, 23.448], [7.909, 2.124, 19.43], [8.118, 4.23, 23.169], [8.352, 9.889, 16.666], [3.188, 5.979, 24.974], [2.898, 9.518, 18.761], [7.005, 9.481, 23.447], [1.58, 5.975, 21.318], [4.571, 9.053, 20.256], [5.425, 0.375, 20.823], [9.739, 5.946, 20.229], [4.335, 7.724, 24.538], [1.75, 5.974, 23.451], [8.439, 9.48, 24.975], [0.258, 4.328, 20.823], [0.377, 5.981, 24.922], [7.002, 2.48, 23.454], [1.09, 9.574, 21.255], [4.21, 8.7, 17.554], [9.046, 0.371, 19.968], [6.025, 6.333, 11.828], [6.836, 3.878, 18.99], [3.713, 0.761, 19.668], [2.047, 7.82, 19.416], [5.951, 1.178, 16.404], [8.438, 2.479, 24.982], [5.626, 5.978, 24.915], [0.378, 2.476, 24.925], [2.867, 4.226, 23.166], [6.008, 8.57, 15.564], [7.047, 5.939, 21.349], [9.831, 1.498, 14.859], [7.288, 5.326, 14.059], [7.204, 3.23, 15.1], [4.819, 6.15, 20.374], [2.031, 4.441, 16.479], [1.058, 6.41, 15.138], [3.97, 5.682, 11.272], [10.37, 5.153, 17.041], [9.458, 2.817, 20.627], [2.875, 4.512, 12.619], [8.624, 8.887, 14.7], [5.402, 3.404, 16.53], [1.387, 0.516, 15.211], [3.826, 2.063, 12.96], [1.43, 4.182, 19.169], [8.745, 6.581, 18.342], [9.972, 10.269, 18.062], [1.113, 0.995, 19.193], [5.341, 10.047, 13.965], [2.067, 7.618, 12.225], [1.597, 2.827, 14.302], [2.994, 5.798, 19.497], [9.906, 3.084, 13.332], [6.293, 9.701, 17.519], [0.348, 9.178, 14.549], [6.912, 7.742, 18.82], [5.877, 8.88, 12.31], [6.453, 0.707, 19.185]]}, "structure_after_r2SCAN": {"cell_angstrom": [10.5, 10.5, 30.0], "elements": "Si Si O O O O O Si O O Si O O O Si O O O Si O O Si Si O O O O Si O O O O Si O Si O Si O Si O O O O O Si O Si Si Si O O Si Si O O O O O O Si O O O O O Si O Si Si O Si O O O O Hf O Hf Hf Hf O O O O O O Hf Hf Hf O O O Hf Hf Hf O O O O O Hf O O O O Hf Hf O O Hf O Hf O O O Hf Hf O O O Hf Hf O O Hf O Hf Hf O Hf O Hf O O O O O O O O O O O O O O O Dy O O Dy O Dy O O O Dy Dy Dy O O Dy Dy O Dy O O Dy Dy Dy O O O O", "tags": "000111010100000011001001000110110001111011011111100000000101101100010110222122122112112112122112112122221111222212121212121111222122111111112222111111111111111111111111111111", "positions_angstrom": [[7.484, 8.54, 5.982], [7.099, 0.85, 5.971], [1.597, 6.34, 5.64], [5.827, 1.159, 11.77], [8.069, 4.405, 12.052], [8.393, 0.075, 11.218], [4.735, 9.194, 8.649], [1.324, 7.97, 10.772], [6.748, 2.186, 5.104], [10.424, 8.759, 10.88], [2.865, 2.581, 6.107], [6.34, 3.605, 7.215], [8.898, 7.745, 6.029], [1.711, 3.65, 5.67], [1.023, 4.974, 6.281], [5.766, 0.5, 6.87], [9.146, 7.505, 15.781], [7.949, 7.735, 13.044], [5.43, 6.338, 5.746], [4.28, 2.982, 5.467], [7.476, 2.487, 10.362], [6.027, 9.98, 8.121], [9.657, 0.68, 7.801], [9.577, 5.432, 14.174], [5.428, 6.012, 7.361], [2.886, 7.628, 7.597], [1.308, 4.886, 7.883], [3.082, 3.694, 13.545], [1.259, 6.474, 10.128], [9.919, 5.189, 6.09], [6.615, 0.263, 9.375], [10.186, 2.518, 11.318], [6.574, 5.019, 7.998], [10.076, 2.051, 8.595], [5.82, 3.424, 5.674], [3.772, 4.628, 9.406], [7.11, 0.956, 10.728], [5.523, 3.795, 11.601], [7.052, 3.962, 10.907], [6.456, 7.503, 5.316], [1.666, 3.062, 9.835], [10.003, 4.553, 9.598], [7.07, 8.876, 7.53], [3.639, 6.181, 17.016], [6.92, 7.868, 11.779], [6.678, 4.854, 9.595], [10.186, 6.316, 15.391], [4.722, 2.356, 11.569], [9.004, 9.341, 10.3], [3.097, 2.569, 7.706], [2.08, 8.963, 5.51], [1.762, 10.338, 6.341], [2.645, 7.499, 5.992], [8.332, 1.097, 6.99], [2.472, 10.2, 7.785], [7.482, 9.965, 5.17], [10.321, 6.966, 8.04], [6.202, 5.947, 15.707], [4.007, 6.961, 5.303], [0.439, 5.72, 8.96], [2.494, 8.745, 9.961], [2.395, 1.121, 5.586], [9.373, 9.958, 8.846], [4.018, 2.131, 10.152], [0.201, 0.15, 6.67], [9.241, 6.435, 6.919], [7.943, 5.784, 7.61], [0.061, 2.987, 9.85], [3.154, 8.936, 8.518], [7.88, 8.164, 10.434], [3.133, 3.175, 9.208], [5.884, 4.93, 5.018], [5.799, 4.762, 22.54], [5.801, 8.262, 22.533], [8.326, 1.268, 22.734], [0.645, 8.216, 20.268], [8.324, 8.266, 22.731], [4.542, 1.262, 24.117], [2.107, 8.35, 14.013], [9.792, 4.764, 24.129], [3.072, 8.259, 22.724], [3.35, 3.197, 17.1], [7.406, 0.508, 13.935], [0.552, 1.275, 22.536], [3.969, 4.282, 14.748], [1.748, 3.069, 20.897], [4.544, 4.76, 24.122], [7.944, 1.8, 15.385], [4.927, 7.444, 15.968], [5.832, 3.014, 24.497], [8.878, 2.282, 17.25], [0.548, 4.762, 22.546], [9.792, 8.265, 24.118], [6.267, 8.206, 20.277], [6.068, 4.857, 20.319], [3.393, 3.008, 24.552], [7.025, 10.013, 20.964], [6.815, 2.922, 20.852], [0.584, 10.017, 24.48], [1.734, 10.469, 16.802], [1.961, 10.013, 23.013], [0.55, 8.261, 22.535], [3.076, 1.265, 22.726], [3.394, 10.01, 24.538], [3.917, 7.542, 14.357], [0.364, 1.468, 20.498], [2.869, 2.947, 18.985], [3.078, 10.145, 14.006], [8.643, 6.52, 24.55], [9.796, 1.266, 24.12], [5.803, 1.272, 22.538], [1.956, 3.012, 23.026], [10.016, 8.774, 18.701], [5.832, 10.013, 24.484], [4.265, 4.204, 19.706], [7.208, 6.514, 23.022], [8.121, 2.642, 19.025], [8.324, 4.765, 22.743], [8.414, 10.323, 16.377], [3.394, 6.515, 24.548], [3.027, 10.038, 18.38], [7.211, 10.017, 23.021], [1.777, 6.492, 20.906], [4.814, 9.569, 19.754], [5.635, 0.902, 20.418], [9.954, 6.444, 19.839], [4.541, 8.259, 24.112], [1.956, 6.509, 23.025], [8.645, 10.016, 24.549], [0.475, 4.845, 20.399], [0.583, 6.517, 24.496], [7.208, 3.016, 23.028], [1.327, 10.095, 20.825], [4.286, 9.165, 17.15], [9.25, 0.884, 19.584], [6.123, 6.435, 11.815], [7.039, 4.392, 18.588], [3.899, 1.254, 19.344], [2.207, 8.324, 19.002], [6.033, 1.607, 16.168], [8.644, 3.015, 24.556], [5.832, 6.514, 24.489], [0.584, 3.012, 24.499], [3.073, 4.761, 22.74], [6.221, 8.919, 15.319], [7.282, 6.466, 20.914], [9.879, 1.766, 14.564], [7.359, 5.648, 13.814], [7.33, 3.604, 14.792], [4.998, 6.662, 20.07], [2.096, 4.838, 16.286], [1.229, 6.742, 15.009], [4.085, 5.838, 11.095], [10.389, 5.501, 16.778], [9.688, 3.337, 20.192], [2.877, 4.724, 12.349], [8.71, 9.296, 14.42], [5.5, 3.815, 16.271], [1.491, 0.882, 14.815], [3.794, 2.312, 12.905], [1.658, 4.682, 18.724], [8.864, 7.031, 18.006], [10.104, 10.748, 17.657], [1.341, 1.483, 18.777], [5.358, 10.174, 13.701], [2.029, 7.694, 12.178], [1.649, 3.256, 14.229], [3.196, 6.326, 19.138], [9.946, 3.435, 13.191], [6.379, 10.116, 17.249], [0.445, 9.511, 14.283], [7.032, 8.192, 18.422], [5.831, 9.017, 11.991], [6.662, 1.238, 18.807]]}, "notes_on_the_results": {"known_limit": "Where our DFT code holds a lanthanide's 4f shell in the core, it uses pslibrary's PAW files with an added f projector. That projector was set by agreement with VASP, so a repeat in VASP isn't wholly independent. "}, "run_times": ["melt and quench of 2 cells with the learned potential PET-MAD, 64 runs (174 atoms): 2,479 to 5,408 s each on 4 vCPUs (AMD EPYC, Intel Xeon).", "r²SCAN relaxation in our DFT code, 127 runs (174 atoms): 151 to 1,354 s each on 16 vCPUs (AMD EPYC, Intel Xeon).", "HSE06 single point in our DFT code, 4 runs (174 atoms): 646 to 1,273 s each on 16 vCPUs (AMD EPYC, Intel Xeon)."]}